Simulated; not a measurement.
{"formula": "EuCuP2O7", "space_group": "P-1", "property": "relaxed structure and formation energy", "method": {"name": "r²SCAN", "program": "dft", "known_error": "On oxides and halides in our tests, it missed measured formation enthalpies by 0.07 eV per atom and volumes by 1% on average. Its competing phases and elements may have used any of our builds. Put on one zero, their energies agreed within 0.13 meV per atom in nine of ten, but about one magnetic run in fifty ended in another state."}, "notes": ["A learned potential took the relaxation's first steps, and DFT finished it. No distortion of lower symmetry was looked for, except any that an order of spins or orbitals brings, so the crystal may be unstable against one.", "The hull is built from a list of measured and predicted phases of these elements, in the same method. Most of those were relaxed by a learned potential and then loosely by DFT, which in a few left the potential's cell as it was.", "In our tests the cohesive energies of 22 transition metals missed by 0.4 eV per atom on average, and a compound carries its elements' errors in proportion.", "The states at the Fermi level are averaged over about 0.1 eV.", "A label such as P1 counts that element's sites, in the structure's order.", "Our list of phases has no other structure of this formula, so none was compared.", "Without a U, r²SCAN can turn an insulating oxide or halide with moments into a metal.", "r²SCAN can give a metal moments that are too large, or that the real one lacks, and can choose the wrong order."], "caution": "Some of these results are doubtful; see the notes after them.", "values": {"formation_energy_eV_per_atom": -2.451, "energy_above_hull_meV_per_atom": 0, "cohesive_energy_eV_per_atom": 5.43, "band_gap_eV": 0.0, "states_at_fermi_level_per_eV_per_atom": 0.64, "unenhanced_sommerfeld_coefficient_mJ_per_K2_per_mol_of_atoms": 1.5, "density_g_per_cm3": 5.04, "volume_Å3_per_atom": 11.67, "magnetic_order": "ferrimagnetic", "kind_of_order_is_decided_in_this_method": false, "net_moment_μB_per_formula_unit": 6.0, "dimensions_of_bonding": 3, "is_polar": false, "nearest_neighbours_Å": {"P–O": 1.49, "Cu–O": 2.02, "Eu–O": 2.39}, "neighbours": {"Eu": "9 O at 2.39 to 2.82 Å [2 more O at 3.50 to 3.55 Å]", "Cu": "6 O (4 at 2.02 to 2.11, 1 at 2.40 and 1 at 2.73 Å) [2 more O at 3.07 to 3.09 Å]", "P1 and P2": "4 O at 1.49 to 1.61 Å", "O1": "1 P at 1.54 Å, 2 Cu at 2.06 and 2.40 Å and 1 Eu at 2.59 Å", "O2": "1 P at 1.53 Å, 1 Cu at 2.11 Å (P–O–Cu 120°) and 2 Eu at 2.53 and 2.78 Å", "O3": "1 P at 1.49 Å, 1 Eu at 2.39 Å and 1 Cu at 2.73 Å", "O4": "2 P at 1.59 and 1.61 Å (129° apart)", "O5": "1 P at 1.52 Å and 3 Eu (1 at 2.60, 1 at 2.76 and 1 at 2.82 Å)", "O6 and O7": "1 P at 1.52 to 1.53 Å, 1 Cu at 2.02 to 2.04 Å (P–O–Cu 122 to 123°) and 1 Eu at 2.51 to 2.61 Å"}, "shortest_distances_of_other_pairs_Å": {"Cu–Cu": 3.18, "Eu–Cu": 3.64}, "lowest_mixture_of_other_formulas": [{"formula": "Eu2P3O10", "space_group": "Cm", "share_of_atoms": 0.455, "formation_energy_eV_per_atom": -2.863, "structure_is_by_analogy": true}, {"formula": "Cu2P2O7", "space_group": "C2/c", "share_of_atoms": 0.333, "formation_energy_eV_per_atom": -1.811, "structure_is_from": "the Materials Project"}, {"formula": "EuPO4", "space_group": "P2_1/c", "share_of_atoms": 0.182, "formation_energy_eV_per_atom": -2.972, "structure_is_from": "the Materials Project"}, {"formula": "Cu", "share_of_atoms": 0.03}], "energy_above_that_mixture_meV_per_atom": -5}, "structure": {"cell": {"a": 5.281, "b": 7.126, "c": 7.068, "alpha": 102.79, "beta": 97.81, "gamma": 90.55}, "sites": [["Eu", "2i", 0.2016, 0.4352, 0.2693], ["Cu", "2i", 0.1789, 0.9068, 0.1514], ["P", "2i", 0.2864, 0.885, 0.6703], ["P", "2i", 0.3162, 0.3012, 0.7707], ["O", "2i", 0.0805, 0.8788, 0.8043], ["O", "2i", 0.1049, 0.3155, 0.9018], ["O", "2i", 0.2236, 0.7516, 0.4734], ["O", "2i", 0.2772, 0.0958, 0.6223], ["O", "2i", 0.2869, 0.4485, 0.6436], ["O", "2i", 0.4166, 0.6849, 0.1139], ["O", "2i", 0.4443, 0.1304, 0.2249]], "relaxed_in": "r²SCAN", "before_relaxation": {"source": "a guess, made by putting other elements into another crystal's structure, and relaxing or resizing it with learned potentials", "space_group": "P-1", "cell": {"a": 5.229, "b": 7.132, "c": 7.35, "alpha": 104.28, "beta": 95.71, "gamma": 91.67}, "sites": [["Eu", "2i", 0.1983, 0.4385, 0.2648], ["Cu", "2i", 0.1759, 0.9129, 0.145], ["P", "2i", 0.2852, 0.8778, 0.6734], ["P", "2i", 0.3215, 0.2958, 0.7765], ["O", "2i", 0.0825, 0.8734, 0.8113], ["O", "2i", 0.114, 0.3085, 0.911], ["O", "2i", 0.2132, 0.7403, 0.4858], ["O", "2i", 0.2765, 0.0877, 0.6314], ["O", "2i", 0.2953, 0.4447, 0.6607], ["O", "2i", 0.4077, 0.691, 0.1221], ["O", "2i", 0.4438, 0.1383, 0.2352]]}}, "notes_on_the_results": {"notes": ["Through its 9 O, Eu shares a face with 1 Cu, edges with 3 Eu, 2 Cu and 2 P, and corners with 2 Eu and 5 P. Through its 6 O, Cu shares a face with 1 Eu, edges with 2 Eu and 1 Cu, and corners with 6 P. Through its 4 O, P1 shares corners with 3 Eu, 4 Cu and 1 P (P–O–P 129°). Through its 4 O, P2 shares edges with 2 Eu, and corners with 2 Eu, 2 Cu and 1 P (P–O–P 129°).", "The formation energy is relative to distorted bcc Eu (antiferromagnetic in r²SCAN), fcc Cu, black P (measured enthalpies usually start from red P or else from white P, which lies higher) and O₂ molecules.", "r²SCAN puts Eu's filled 4f levels too high, which narrows the gap of a compound of divalent Eu or closes it, and its volume can be 5% too small. r²SCAN binds monovalent Cu in oxides too weakly against divalent Cu and the metal, by about 0.1 eV for each Cu atom in our test against measurement. So it makes Cu₂O unstable against CuO and Cu, though the real one is stable.", "The magnetic order is undecided, since the lowest states are too close to rank with confidence.", "Any gap is under 0.05 eV. Its Fermi level lies about 0.3 eV below a gap of about 2.7 eV, with 2 holes between them for every 22 atoms."]}, "run_times": {"relaxation_and_ground_state": ["The learned potential PET-OMat, first guess at the structure, which DFT may not use (22 atoms): 8 s on 4 vCPUs (Intel Xeon).", "r²SCAN single point, 43 runs (spin-polarised): from 25 s (22 atoms, 48 k-points) to 2.7 min (44 atoms, 180 k-points) on 16 vCPUs (Intel Xeon), summing to 47 min.", "r²SCAN relaxation (22 atoms, 160 k-points, spin-polarised, 8 steps): 73 s on 16 vCPUs (Intel Xeon).", "r²SCAN single point with band energies, 2 runs (22 atoms, 360 k-points, spin-polarised): 1.9 min (bands at 29 k-points) and 2.6 min (bands at 482 k-points) on 16 vCPUs (Intel Xeon).", "Together these used 14 vCPU-hours."]}}